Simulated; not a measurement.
{"formula": "Sr3Mn4O12", "space_group": "P-3m1", "property": "magnetic ordering temperature, exchange couplings and magnons", "method": {"name": "r²SCAN linear response, with a classical Monte Carlo", "program": "The DFT code and UppASD 6.0.2", "known_error": "For each of ten metals of 3d elements in our tests, it gave too high an ordering temperature, by a factor of up to two, and for SrFeO₃ by four."}, "notes": ["These values belong to the calculated collinear order, which may well not be the real one, and another order would have others.", "The spins are turned slightly, with all the electrons free to relax, and the energy is mapped on E = −Σ J e·e over pairs of unit vectors, so a positive J favours parallel spins.", "The response is on a k-mesh of 450 points, with 202 empty bands and a smearing of 0.1 eV.", "The response leaves out the U with which the crystal was relaxed.", "The model leaves out anisotropy, which can hold a collinear order against a small gain.", "The Curie–Weiss temperature is much rougher than an ordering temperature, and can have the wrong sign where couplings compete.", "A coupling's neighbours are the number of such pairs that an atom of its first site has, on average.", "An element's sites are numbered as they come in the structure.", "The remaining notes are on the crystal's structure and ground state.", "r²SCAN+U can choose the wrong magnetic order, or give one to a crystal that really has none."], "caution": "Some of these results are doubtful; see the notes after them.", "structure": {"cell": {"a": 5.426, "c": 9.155}, "sites": [["Sr", "1a", 0, 0, 0], ["Sr", "2d", "1/3", "2/3", 0.2607], ["Mn", "2d", "1/3", "2/3", 0.6149], ["Mn", "2d", "1/3", "2/3", 0.8883], ["O", "3e", 0.5, 0, 0], ["O", "3f", 0.5, 0, 0.5], ["O", "6i", 0.1838, 0.8162, 0.7528]], "relaxed_in": "r²SCAN+U (U = 1.7 eV on Mn)", "starting_structure": "a calculated one from the Materials Project"}, "values": {"curie_temperature_K": null, "mean_field_temperature_K": null, "curie_weiss_temperature_K": -53, "model_keeps_the_order": false, "magnon_bandwidth_meV": null, "mean_spins_with_what_they_induce_μB": {"Mn1": 2.06, "Mn2": 2.76}, "chief_couplings": [{"pair": "Mn1–Mn2", "distance_Å": 2.5, "neighbours": 0.5, "spins": "opposed", "J_meV": 17.9}, {"pair": "Mn1–Mn2", "distance_Å": 2.5, "neighbours": 0.5, "spins": "opposed", "J_meV": -14.3}, {"pair": "Mn1–Mn2", "distance_Å": 5.52, "neighbours": 1.5, "spins": "parallel", "J_meV": 3.6}, {"pair": "Mn1–Mn2", "distance_Å": 5.52, "neighbours": 1.5, "spins": "parallel", "J_meV": 1.4}, {"pair": "Mn1–Mn2", "distance_Å": 5.98, "neighbours": 6, "spins": "opposed", "J_meV": 1.6}, {"pair": "Mn2–Mn2", "distance_Å": 3.74, "neighbours": 3, "spins": "opposed", "J_meV": -21.7}, {"pair": "Mn2–Mn2", "distance_Å": 6.59, "neighbours": 3, "spins": "opposed", "J_meV": 2.3}, {"pair": "Mn1–Mn1", "distance_Å": 3.77, "neighbours": 3, "spins": "opposed", "J_meV": -21.7}, {"pair": "Mn1–Mn1", "distance_Å": 5.43, "neighbours": 3, "spins": "parallel", "J_meV": 5.4}, {"pair": "Mn1–Mn1", "distance_Å": 5.43, "neighbours": 3, "spins": "parallel", "J_meV": 0.6}]}, "ground_state": {"method": "r²SCAN+U", "program": "dft", "energy_above_hull_meV_per_atom": 149, "magnetic_order": "ferrimagnetic", "kind_of_order_is_decided_in_this_method": false}, "notes_on_the_results": {"notes": ["An oxide or a halide without a gap is often a false metal, whose couplings can be far from the real crystal's.", "In this calculation it is a metal. The moment on O2 (0.32 μB) counts as induced, and not as a spin.", "All of one atom's couplings add up to: Mn1 +74.2, Mn2 +49.7 meV. In such a sum each counts as positive where it favours this order. The model fades them out between 7 and 14 Å, and each sum is of the faded ones, though the chief couplings are given whole. Pairs that the crystal's symmetry relates have different couplings in this order, which no Heisenberg model on a rigid lattice would give. The couplings are therefore averaged, and then add up to: Mn1 +74.2, Mn2 +49.7 meV. In the model, parallel spins lie 40 meV per spin above this order, with the structure held.", "Cooled in UppASD, the model ends in a spiral or canted state, 6.8 meV per spin below this order. That gain is 18.1% of the cooled state's energy. In that state the Mn1–Mn2 pairs at 5.52 Å that are parallel in this order have a mean cosine of −0.29, and the Mn1–Mn2 pairs at 5.98 Å that are opposed in this order have a mean cosine of +0.59. That is for the averaged couplings. With those that were calculated, a small turn lowers this order's energy markedly, so a canted state or another order may lie lower.", "In a classical Monte Carlo (UppASD) the cooled state orders at 155 K, against 327 K in mean field. Since that state isn't the collinear order that was calculated, neither of its temperatures is given as a value. Couplings from small turns may not hold so far from the calculated order, so they suggest only that turning some spins would lower it. In a ferrimagnet the Curie–Weiss temperature describes only the susceptibility far above the transition, and says little about the transition itself.", "The remaining notes are on the crystal's structure and ground state.", "The magnetic order is undecided, since the lowest states are too close to rank with confidence.", "In its magnetic order, a distortion shifts atoms by up to 0.07 Å, which is averaged out in the structure that is given.", "The crystal comes out as a metal with its U, which suits insulators: a U favours moments, and an order of charges or orbitals that would open a gap can be missed."]}, "run_times": {"this_property": ["r²SCAN single point (19 atoms, 75 k-points, spin-polarised, light settings): 59 s on 4 vCPUs (Intel Xeon).", "r²SCAN single point with exchange couplings (19 atoms, 450 k-points, spin-polarised): 74 min on 32 vCPUs (Intel Xeon).", "UppASD, classical Heisenberg Monte Carlo temperature scan with the model's ground state (4 spins and 376 couplings per cell, supercells of some thousands of spins): 71 s on 16 vCPUs (AMD EPYC).", "Together these used 40 vCPU-hours."]}}